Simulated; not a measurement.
{"fragment": "Si2H6", "formula": "Si2H6", "covered_by": "PF3*, 5 in the cell, or 4.0 a nm²", "face": "tetragonal MoSi₂(112)", "about": "Part of a network of reactions for the thermal atomic layer deposition of MoSi2 on itself. The slab was cut from the crystal at rev-vdW-DF2's lattice (a = 3.215, c = 7.867 Å), and is 8.3 Å thick, with its lowest 57% of atoms held and Si outermost. In rev-vdW-DF2 it had the lowest surface energy of 19 endings of 9 low-index faces that aren't polar, each in its smallest cell, at chemical potentials midway between those of the film's equilibria with its two neighbouring solids. In rev-vdW-DF2's tests of this slab with Cl, CO and an adatom, a finer k-mesh than the energies' moved an energy of adsorption by up to 0.02 eV (1.8%), a wider cell (where the site was the same) by 0.03 eV (2.3%), and more held layers by 0.09 eV (7.4%), where the percentages are of those energies' mean size. Its outer atoms shift off their symmetric places, in patterns that lie within 0.02 eV a cell of one another. The film is taken to be this form of the crystal, though it may grow in another, or be amorphous.", "method": "Plane-wave PAW DFT in our DFT code. rev-vdW-DF2 made the structures and vibrations, from starts that learned potentials proposed, and r²SCAN+rVV10, optB88-vdW and RPBE are single points on those structures. optB88-vdW is close kin to rev-vdW-DF2, so their agreement shows little. RPBE has no dispersion, so it binds large fragments too weakly, to the slab and to each other. A star marks what is adsorbed. Energies are electronic, with no zero-point energy unless they say so. PET-MAD ran with D3 dispersion. The slab is Mo24Si60, with its lowest 48 atoms held, in a cell of 1.24 nm² by 30 Å, with a dipole correction. Its k-mesh is 2×2 shifted for structures and 3×3 for energies, which are extrapolated from a Gaussian smearing of 0.2 eV. Each energy had a search for lower electronic states. rev-vdW-DF2's also tested for a magnet, and the other methods have spin only where it found one. In a bond or a structure the slab's atoms are marked (s) and the layer's (l), and z is from the slab's highest atom under the layer alone. Atoms count as bonded within 1.22 times the sum of their covalent radii plus 0.1 Å, and hollows of different stacking aren't told apart. Wavenumbers are with the slab held still, so by the reduced mass the stretch of a bond to one of its atoms is too low, by up to about half where that atom is much the lighter. The layer is held still too, so the stretch of a heavy atom's bond to one of its light atoms can be several times too low. The layer's copies are spectators, and whatever the equation names is added to them. Every structure has that same count, which stay whole on the slab but are arranged anew, and its energy is taken against the layer alone, as its own search arranged it, which needn't be the lowest way. What is added can squeeze the spectators into the rest of a small cell, which can cost more than on a wide face at this coverage. Only a metal atom that is added, bare or in a complex, may bond to spectators, and not if one of its ligands is their like. Any other bond to one counts as another species, and so as another step. Whether such a layer would form, or last at a process's temperature, isn't tested here.", "the_layer_alone_in_rev-vdW-DF2": {"copies_by_their_bonds": {"P to 1 Si": 3, "P to 1 Mo and 1 Si": 2}}, "known_errors": ["Against 9 binding energies of H, O and small molecules on Ru, Rh and Ir, derived from measurements, the mean absolute error was 0.33 eV (29% of the mean size) in rev-vdW-DF2, 0.49 (43%) in r²SCAN+rVV10, 0.33 (29%) in optB88-vdW and 0.29 (25%) in RPBE. In rev-vdW-DF2, all of them were too strong. RPBE's error is mostly that of NH₃ and two alkanes, which it binds too weakly or not at all. In rev-vdW-DF2, 7 differences between them of over 0.2 eV (0.61 on average) were 25% off, and 100% had the right sign. So rev-vdW-DF2 missed our pass mark (0.2 eV and 25%, with differences under 50% off and 85% right in sign). Trends between faces are barely tested. No measured case had a halogen, a precursor or a large ligand, or was on Mo or a compound.", "That check is of clean faces. Among spectators only two values were checked, water's binding among O on Ru and CO's barrier to burning among O on Rh (with 0.44 of a layer, against the measured 0.5), and the mean absolute error was 0.18 eV (20% of the mean size) in rev-vdW-DF2, 0.33 (37%) in r²SCAN+rVV10, 0.18 (21%) in optB88-vdW and 0.27 (30%) in RPBE. These are too few for a pass.", "A lower arrangement may exist. A fragment that is no step's reactant has seldom had such a start.", "Of 161 random states and tops on covered faces, a search twice as long from another seed found one lower by over 0.1 eV for 29 (18%), by 1.12 eV at most, and only a higher one for 25. It found one for 1 of the 2 that had none.", "In 14 random cases with no spin in the narrower cells, VASP's r²SCAN+rVV10 gave the saddles' heights over their two ends within 0.008 eV of this program's on average (1.0% of their mean size), and 0.04 eV at worst."], "search": "The learned potential PET-MAD relaxed 56 starts, and then 32 changes to the lowest. The starts brought the free molecule down onto the layer or into a hole in it, or took its poses from the clean face, so a lower form may lie behind a barrier. Some were set aside, as a spectator rose out of contact with the slab (13 starts); a spectator broke up (4 starts); two spectators came within bonding distance (2 starts). Another learned potential relaxed the lowest again. DFT relaxed 5 of the proposed structures.", "reaction": "Si2H6(g) → Si2H6*", "its_energy_eV": {"covered": {"rev-vdW-DF2": -0.51, "r²SCAN+rVV10": -0.53, "optB88-vdW": -0.63, "RPBE": 0.24, "range": "0.87 eV, 182% of their mean size (0.12 eV without RPBE)", "signs": "differ, but only by RPBE's"}, "clean": {"rev-vdW-DF2": -0.39, "r²SCAN+rVV10": -0.38, "optB88-vdW": -0.46, "RPBE": 0.21}}, "rise_from_the_clean_face_eV": {"rev-vdW-DF2": -0.12, "r²SCAN+rVV10": -0.15, "optB88-vdW": -0.17, "RPBE": 0.03, "range": "0.20 eV, 170% of their mean size (0.05 eV without RPBE)", "signs": "too near zero to tell"}, "in_rev-vdW-DF2": {"bonded": "no bond to the slab", "bonded_on_the_clean_face": "no bond to the slab", "bonds_to_the_slab_Å": "none, and the nearest contact is 1.98 Å", "own_bonds_Å": {"Si1–H2": 1.49, "Si1–H3": 1.49, "Si1–H4": 1.49, "Si1–Si5": 2.34, "Si5–H6": 1.49, "Si5–H7": 1.49, "Si5–H8": 1.55}, "bader_charge_e": 0.1, "bader_charges_e": {"Si1": 2.08, "H2": -0.63, "H3": -0.64, "H4": -0.63, "Si5": 1.77, "H6": -0.62, "H7": -0.62, "H8": -0.61}, "work_function_eV": {"the_layer_alone": 5.23, "with_it": 4.82}, "wavenumbers_cm-1": "53 62 64 84 96 138 255 382 391 422 594 612 780 850 861 904 912 918 1722 2158 2174 2182 2192 2200", "to_the_nearest_spectators_Å": ["H4–F(l) 2.73", "Si5–F(l) 3.37", "Si5–F(l) 3.39"], "structure_Å": "Si1 0.00 0.00 4.16; H2 0.67 1.29 4.50; H3 -0.57 -0.62 5.40; H4 -1.09 0.23 3.17; Si5 1.55 -1.49 3.24; H6 2.89 -1.48 3.90; H7 1.04 -2.88 3.13; H8 1.79 -1.04 1.77; F(l) -2.95 1.85 2.00; F(l) 4.51 -1.98 1.70; F(l) 3.66 1.10 2.60"}, "doubts": ["Some of these results are doubtful; see the notes after them."], "notes_on_the_results": {"doubts": ["Si2H6*, with the layer, moves an atom of the slab by about 1.23 Å, so it doesn't simply lie on the face as that was cut.", "In rev-vdW-DF2 1 of 5 starts of Si2H6* didn't stay as they were. The lowest of those bonded to a spectator, or changed or pushed off one, 0.62 eV above the given state."]}, "run_times": ["a search for a fragment's layers with the learned potential PET-MAD (112 atoms): 2,084 s on 16 vCPUs (AMD EPYC).", "anneals by molecular dynamics, and relaxations with a learned potential, and not DFT (104 atoms): 115 s on one shared H100.", "relaxations with a learned potential, and not DFT, 2 runs (104 to 112 atoms): 2 s each on one shared H100.", "rev-vdW-DF2 relaxation of a slab in our DFT code, 10 runs (104 to 112 atoms): 81 to 1,596 s each on 16 vCPUs (AMD EPYC, Intel Xeon).", "rev-vdW-DF2 single point on a slab in our DFT code, with a search for lower electronic states, 6 runs (104 to 112 atoms): 39 to 602 s each on 16 vCPUs (AMD EPYC, Intel Xeon).", "a search for a fragment's poses with the learned potential PET-MAD (92 atoms): 175 s on 16 vCPUs (AMD EPYC).", "a search for a fragment's poses among spectators with the learned potential PET-MAD (112 atoms): 632 s on 16 vCPUs (AMD EPYC).", "r²SCAN+rVV10 single point on a slab in our DFT code, with a search for lower electronic states, 3 runs (104 to 112 atoms): 157 to 227 s each on 16 vCPUs (AMD EPYC, Intel Xeon).", "optB88-vdW single point on a slab in our DFT code, with a search for lower electronic states, 3 runs (104 to 112 atoms): 56 to 155 s each on 16 vCPUs (AMD EPYC, Intel Xeon).", "RPBE single point on a slab in our DFT code, with a search for lower electronic states, 3 runs (104 to 112 atoms): 61 to 144 s each on 16 vCPUs (AMD EPYC, Intel Xeon).", "rev-vdW-DF2 force constants of an adsorbate by finite differences in our DFT code, 2 runs (112 atoms): 278 to 827 s each on 16 vCPUs (AMD EPYC, Intel Xeon)."]}